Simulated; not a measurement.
{"series": "Wet etching of Si(NHSiH₃)₃–NH₂, with 3 further water molecules", "what_changes": "the etchant", "about": "These values are gathered from the members' own records, and the series may have further members that aren't given here. A pair of members is compared in the methods that have both. The methods disagree on it if two put it in opposite orders, each by more than any stated margin, and it's otherwise too close to tell if one is within that margin. Signs are counted likewise. A percentage is null where the mean size is within the margin. Agreement between methods doesn't show that they're right.", "quantities": [{"quantity": "the free-energy barrier at 25 °C, in kJ/mol, as the largest rise from the separate reactants, their complex or an intermediate", "methods_and_checks": ["Each cluster is a free molecule, whose name gives the bond that breaks after a dash, or as atoms 1 and 2 of its SMILES, and one step's rate isn't a film's etch rate. The functionals' values are def2-TZVPD single points by PySCF 2.15.1, in SMD water unless another continuum is named, on B3LYP-D4's structures, which a learned potential proposed, and with B3LYP-D4's vibrations. Any CCSD(T) is Psi4 1.11's DLPNO, with MP2's correction to the basis limit and ωB97M-V's solvation. The separate reactants are the cluster alone, and the etchant with its waters, each at 1 mol/L but for water, which is pure. Every method's barrier is along the path whose top is the lowest found by ωB97M-V, though it may start from a minimum beside that path, and every method's highest free energy is on that same path, which needn't be the lowest by the other methods. These calculations missed their check against measurements. ωB97M-V's barriers are 13 kJ/mol (17%) off on average for molecules in water, and order 49 of 53 clearly different pairs rightly, but its differences are about as far off as the measured ones are large. Against films' etch rates it's 27 kJ/mol (30%) off for Si, Ge and their compounds, and 44 (54%) too low for metals' oxides. It orders only 24 of 35 clear pairs of films rightly, and wrongly makes nitride faster than silica in dilute HF, and Ge slower than Si in H₂O₂.", {"for": ["OH⁻", "H₃O⁺ (hydrolysis)", "water, helped by HF", "water, helped by F⁻", "water, helped by H₂PO₄⁻", "water, helped by H₂SO₄", "water, helped by NH₃", "water, helped by NH₄⁺", "water, helped by ethylenediamine", "OH⁻ with N(CH₃)₄⁺", "water, helped by acetic acid"], "about": "Water's own path also runs in such a bath, so a barrier above water's doesn't mean that this etchant slows the step."}, {"for": ["HF with H₃O⁺", "F⁻ with NH₄⁺", "HF₂⁻ with NH₄⁺", "HF with HCl", "HF with acetic acid", "HF with H₃PO₄", "H₂SO₄", "water, helped by H₂SO₄", "HCl", "OH⁻ with N(CH₃)₄⁺"], "about": "The etchant's parts start together, and the cost of bringing them together from a dilute bath is left out."}], "members": [{"member": "water", "note": "Associative.", "ωB97M-V": 89.0, "PBE0-D3(BJ)": 80.9, "r²SCAN-D4": 76.0, "LC-ωPBE-D3(BJ)": 85.3, "CCSD(T)": 97.3, "ωB97M-V in C-PCM": 94.1}, {"member": "OH⁻", "note": "Associative.", "ωB97M-V": 53.7, "PBE0-D3(BJ)": 57.7, "r²SCAN-D4": 50.5, "LC-ωPBE-D3(BJ)": 60.0, "CCSD(T)": 59.6, "ωB97M-V in C-PCM": 57.9}, {"member": "H₃O⁺ (hydrolysis)", "note": "Associative.", "ωB97M-V": 30.7, "PBE0-D3(BJ)": 37.4, "r²SCAN-D4": 31.2, "LC-ωPBE-D3(BJ)": 32.9, "CCSD(T)": 39.4, "ωB97M-V in C-PCM": 39.2}, {"member": "HF", "note": "Associative.", "ωB97M-V": 21.1, "PBE0-D3(BJ)": 25.5, "r²SCAN-D4": 24.9, "LC-ωPBE-D3(BJ)": 25.9, "CCSD(T)": 23.2, "ωB97M-V in C-PCM": 24.3}, {"member": "F⁻", "note": "Associative.", "ωB97M-V": 59.9, "PBE0-D3(BJ)": 65.2, "r²SCAN-D4": 51.7, "LC-ωPBE-D3(BJ)": 72.8, "CCSD(T)": 64.8, "ωB97M-V in C-PCM": 63.5}, {"member": "HF₂⁻", "note": "Associative.", "ωB97M-V": 44.1, "PBE0-D3(BJ)": 49.3, "LC-ωPBE-D3(BJ)": 50.3, "CCSD(T)": 55.9, "ωB97M-V in C-PCM": 54.9}, {"member": "H₂F₃⁻", "note": "Associative.", "ωB97M-V": 24.3, "PBE0-D3(BJ)": 31.0, "r²SCAN-D4": 28.2, "LC-ωPBE-D3(BJ)": 31.7, "ωB97M-V in C-PCM": 35.8}, {"member": "HF with H₃O⁺", "note": "Associative. Its zero leaves out the coming together of HF and H₃O⁺ from a dilute bath, whose free energy is +21 kJ/mol by ωB97M-V at 1 mol/L, from three waters round each. Its record lists a doubt.", "PBE0-D3(BJ)": 41.3, "r²SCAN-D4": 44.1, "LC-ωPBE-D3(BJ)": 46.2, "ωB97M-V in C-PCM": 34.2}, {"member": "F⁻ with NH₄⁺", "note": "Associative. Its zero leaves out the coming together of F⁻ and NH₄⁺ from a dilute bath, whose free energy is −6 kJ/mol by ωB97M-V at 1 mol/L, from three waters round each.", "ωB97M-V": 57.0, "PBE0-D3(BJ)": 58.6, "r²SCAN-D4": 55.9, "LC-ωPBE-D3(BJ)": 61.3, "ωB97M-V in C-PCM": 59.0}, {"member": "HF₂⁻ with NH₄⁺", "note": "Associative. Its zero leaves out the coming together of HF₂⁻ and NH₄⁺ from a dilute bath, whose free energy is +11 kJ/mol by ωB97M-V at 1 mol/L, from three waters round each.", "ωB97M-V": 31.2, "PBE0-D3(BJ)": 42.8, "r²SCAN-D4": 32.7}, {"member": "HF with HCl", "note": "Associative. Its zero leaves out the coming together of Cl⁻, H₃O⁺ and HF from a dilute bath, whose free energy is +45 kJ/mol by ωB97M-V at 1 mol/L, from three waters round each.", "ωB97M-V": 36.4, "PBE0-D3(BJ)": 40.5, "r²SCAN-D4": 40.2, "LC-ωPBE-D3(BJ)": 42.7, "ωB97M-V in C-PCM": 38.7}, {"member": "HF with acetic acid", "note": "Associative. Its zero leaves out the coming together of C₂H₄O₂ and HF from a dilute bath, whose free energy is +5 kJ/mol by ωB97M-V at 1 mol/L, from three waters round each.", "ωB97M-V": 23.8, "PBE0-D3(BJ)": 30.3, "r²SCAN-D4": 30.7, "LC-ωPBE-D3(BJ)": 29.0, "ωB97M-V in C-PCM": 24.3}, {"member": "HF with H₃PO₄", "note": "Associative. Its zero leaves out the coming together of HF and H₃PO₄ from a dilute bath, whose free energy is +3 kJ/mol by ωB97M-V at 1 mol/L, from three waters round each.", "ωB97M-V": 67.8, "PBE0-D3(BJ)": 70.1, "r²SCAN-D4": 68.1, "LC-ωPBE-D3(BJ)": 73.5, "ωB97M-V in C-PCM": 68.3}, {"member": "water, helped by HF", "note": "Associative. Its record lists a doubt.", "ωB97M-V": 41.5, "PBE0-D3(BJ)": 51.0, "r²SCAN-D4": 45.4, "LC-ωPBE-D3(BJ)": 46.7, "ωB97M-V in C-PCM": 45.8}, {"member": "water, helped by F⁻", "note": "Associative.", "ωB97M-V": 121.4, "PBE0-D3(BJ)": 115.5, "r²SCAN-D4": 106.4, "LC-ωPBE-D3(BJ)": 123.5, "ωB97M-V in C-PCM": 121.6}, {"member": "H₂PO₄⁻", "note": "Associative.", "ωB97M-V": 36.9, "PBE0-D3(BJ)": 37.8, "r²SCAN-D4": 33.7, "LC-ωPBE-D3(BJ)": 34.7, "ωB97M-V in C-PCM": 43.6}, {"member": "water, helped by H₂PO₄⁻", "note": "Associative. Its record lists a doubt.", "ωB97M-V": 47.0, "PBE0-D3(BJ)": 37.8, "r²SCAN-D4": 33.2, "LC-ωPBE-D3(BJ)": 39.5, "ωB97M-V in C-PCM": 52.9}, {"member": "H₂SO₄", "note": "Associative. Its zero leaves out the coming together of HSO₄⁻ and H₃O⁺ from a dilute bath, whose free energy is +21 kJ/mol by ωB97M-V at 1 mol/L, from three waters round each.", "ωB97M-V": 31.1, "PBE0-D3(BJ)": 34.2, "r²SCAN-D4": 25.3, "LC-ωPBE-D3(BJ)": 30.7, "ωB97M-V in C-PCM": 50.0}, {"member": "water, helped by H₂SO₄", "note": "Associative. Its zero leaves out the coming together of HSO₄⁻ and H₃O⁺ from a dilute bath, whose free energy is +13 kJ/mol by ωB97M-V at 1 mol/L, from three waters round each.", "ωB97M-V": 34.7, "PBE0-D3(BJ)": 42.6, "r²SCAN-D4": 37.3, "LC-ωPBE-D3(BJ)": 37.9, "ωB97M-V in C-PCM": 40.8}, {"member": "HCl", "note": "Associative. Its zero leaves out the coming together of Cl⁻ and H₃O⁺ from a dilute bath, whose free energy is +22 kJ/mol by ωB97M-V at 1 mol/L, from three waters round each.", "ωB97M-V": 55.4, "PBE0-D3(BJ)": 64.8, "r²SCAN-D4": 62.0, "LC-ωPBE-D3(BJ)": 60.2, "ωB97M-V in C-PCM": 64.8}, {"member": "NH₃", "note": "Associative.", "ωB97M-V": 73.1, "PBE0-D3(BJ)": 72.7, "r²SCAN-D4": 66.9, "LC-ωPBE-D3(BJ)": 68.4, "ωB97M-V in C-PCM": 78.5}, {"member": "water, helped by NH₃", "note": "Associative.", "ωB97M-V": 68.4, "PBE0-D3(BJ)": 61.3, "r²SCAN-D4": 55.7, "LC-ωPBE-D3(BJ)": 62.9, "ωB97M-V in C-PCM": 81.4}, {"member": "water, helped by NH₄⁺", "note": "Associative. Its record lists a doubt.", "ωB97M-V": 64.9, "PBE0-D3(BJ)": 62.4, "r²SCAN-D4": 57.0, "LC-ωPBE-D3(BJ)": 64.9, "ωB97M-V in C-PCM": 70.5}, {"member": "water, helped by ethylenediamine", "note": "Associative.", "ωB97M-V": 63.8, "PBE0-D3(BJ)": 57.8, "r²SCAN-D4": 53.8, "LC-ωPBE-D3(BJ)": 60.0, "ωB97M-V in C-PCM": 70.3}, {"member": "OH⁻ with N(CH₃)₄⁺", "note": "Associative. Its zero leaves out the coming together of C₄H₁₂N⁺ and OH⁻ from a dilute bath, whose free energy is +6 kJ/mol by ωB97M-V at 1 mol/L, from three waters round each.", "ωB97M-V": 49.2, "PBE0-D3(BJ)": 50.7, "r²SCAN-D4": 48.7, "LC-ωPBE-D3(BJ)": 50.9}, {"member": "NH₂OH, by its O", "note": "Associative.", "ωB97M-V": 72.1, "PBE0-D3(BJ)": 67.4, "r²SCAN-D4": 60.6, "LC-ωPBE-D3(BJ)": 69.1, "ωB97M-V in C-PCM": 87.0}, {"member": "HO₂⁻, keeping its O–O bond", "note": "Associative.", "ωB97M-V": 57.8, "PBE0-D3(BJ)": 54.2, "r²SCAN-D4": 48.0, "LC-ωPBE-D3(BJ)": 59.9, "ωB97M-V in C-PCM": 58.5}, {"member": "H₂O₂, keeping its O–O bond", "note": "Associative.", "ωB97M-V": 54.1, "PBE0-D3(BJ)": 54.1, "LC-ωPBE-D3(BJ)": 55.4, "ωB97M-V in C-PCM": 60.1}, {"member": "water, helped by acetic acid", "note": "Associative.", "ωB97M-V": 41.5, "ωB97M-V in C-PCM": 51.8}]}, {"quantity": "the path's highest free energy above the separate reactants at 25 °C, in kJ/mol", "methods_and_checks": ["Each cluster is a free molecule, whose name gives the bond that breaks after a dash, or as atoms 1 and 2 of its SMILES, and one step's rate isn't a film's etch rate. The functionals' values are def2-TZVPD single points by PySCF 2.15.1, in SMD water unless another continuum is named, on B3LYP-D4's structures, which a learned potential proposed, and with B3LYP-D4's vibrations. Any CCSD(T) is Psi4 1.11's DLPNO, with MP2's correction to the basis limit and ωB97M-V's solvation. The separate reactants are the cluster alone, and the etchant with its waters, each at 1 mol/L but for water, which is pure. Every method's barrier is along the path whose top is the lowest found by ωB97M-V, though it may start from a minimum beside that path, and every method's highest free energy is on that same path, which needn't be the lowest by the other methods. These calculations missed their check against measurements. ωB97M-V's barriers are 13 kJ/mol (17%) off on average for molecules in water, and order 49 of 53 clearly different pairs rightly, but its differences are about as far off as the measured ones are large. Against films' etch rates it's 27 kJ/mol (30%) off for Si, Ge and their compounds, and 44 (54%) too low for metals' oxides. It orders only 24 of 35 clear pairs of films rightly, and wrongly makes nitride faster than silica in dilute HF, and Ge slower than Si in H₂O₂.", {"for": ["OH⁻", "H₃O⁺ (hydrolysis)", "water, helped by HF", "water, helped by F⁻", "water, helped by H₂PO₄⁻", "water, helped by H₂SO₄", "water, helped by NH₃", "water, helped by NH₄⁺", "water, helped by ethylenediamine", "OH⁻ with N(CH₃)₄⁺", "water, helped by acetic acid"], "about": "Water's own path also runs in such a bath, so a barrier above water's doesn't mean that this etchant slows the step."}, {"for": ["HF with H₃O⁺", "F⁻ with NH₄⁺", "HF₂⁻ with NH₄⁺", "HF with HCl", "HF with acetic acid", "HF with H₃PO₄", "H₂SO₄", "water, helped by H₂SO₄", "HCl", "OH⁻ with N(CH₃)₄⁺"], "about": "The etchant's parts start together, and the cost of bringing them together from a dilute bath is left out."}], "members": [{"member": "water", "ωB97M-V": 89.0, "PBE0-D3(BJ)": 80.9, "r²SCAN-D4": 76.0, "LC-ωPBE-D3(BJ)": 85.3, "CCSD(T)": 97.3, "ωB97M-V in C-PCM": 94.1}, {"member": "OH⁻", "ωB97M-V": 53.7, "PBE0-D3(BJ)": 57.7, "r²SCAN-D4": 50.5, "LC-ωPBE-D3(BJ)": 60.0, "CCSD(T)": 59.6, "ωB97M-V in C-PCM": 57.9}, {"member": "H₃O⁺ (hydrolysis)", "ωB97M-V": 16.7, "PBE0-D3(BJ)": 19.0, "r²SCAN-D4": 17.2, "LC-ωPBE-D3(BJ)": 17.5, "CCSD(T)": 23.3, "ωB97M-V in C-PCM": 16.6}, {"member": "HF", "ωB97M-V": 16.1, "PBE0-D3(BJ)": 22.8, "r²SCAN-D4": 13.8, "LC-ωPBE-D3(BJ)": 19.7, "CCSD(T)": 23.2, "ωB97M-V in C-PCM": 24.3}, {"member": "F⁻", "ωB97M-V": 59.9, "PBE0-D3(BJ)": 65.2, "r²SCAN-D4": 51.7, "LC-ωPBE-D3(BJ)": 72.8, "CCSD(T)": 64.8, "ωB97M-V in C-PCM": 63.5}, {"member": "HF₂⁻", "ωB97M-V": 44.1, "PBE0-D3(BJ)": 49.3, "LC-ωPBE-D3(BJ)": 50.3, "CCSD(T)": 55.9, "ωB97M-V in C-PCM": 54.9}, {"member": "H₂F₃⁻", "ωB97M-V": 18.6, "PBE0-D3(BJ)": 27.2, "r²SCAN-D4": 14.8, "LC-ωPBE-D3(BJ)": 26.6, "ωB97M-V in C-PCM": 35.8}, {"member": "HF with H₃O⁺", "ωB97M-V": -7.2, "PBE0-D3(BJ)": -1.1, "r²SCAN-D4": -5.3, "LC-ωPBE-D3(BJ)": -4.4, "ωB97M-V in C-PCM": -5.5}, {"member": "F⁻ with NH₄⁺", "ωB97M-V": 57.0, "PBE0-D3(BJ)": 58.6, "r²SCAN-D4": 55.9, "LC-ωPBE-D3(BJ)": 61.3, "ωB97M-V in C-PCM": 59.0}, {"member": "HF₂⁻ with NH₄⁺", "ωB97M-V": 31.2, "PBE0-D3(BJ)": 34.5, "r²SCAN-D4": 25.0}, {"member": "HF with HCl", "ωB97M-V": -15.5, "PBE0-D3(BJ)": -4.9, "r²SCAN-D4": -10.3, "LC-ωPBE-D3(BJ)": -9.8, "ωB97M-V in C-PCM": -15.5}, {"member": "HF with acetic acid", "ωB97M-V": 7.2, "PBE0-D3(BJ)": 11.6, "r²SCAN-D4": 7.0, "LC-ωPBE-D3(BJ)": 8.5, "ωB97M-V in C-PCM": 20.4}, {"member": "HF with H₃PO₄", "ωB97M-V": 14.2, "PBE0-D3(BJ)": 13.7, "r²SCAN-D4": 11.2, "LC-ωPBE-D3(BJ)": 6.3, "ωB97M-V in C-PCM": 33.5}, {"member": "water, helped by HF", "ωB97M-V": 39.0, "PBE0-D3(BJ)": 43.8, "r²SCAN-D4": 37.3, "LC-ωPBE-D3(BJ)": 39.6, "ωB97M-V in C-PCM": 45.8}, {"member": "water, helped by F⁻", "ωB97M-V": 121.4, "PBE0-D3(BJ)": 115.5, "r²SCAN-D4": 106.4, "LC-ωPBE-D3(BJ)": 123.5, "ωB97M-V in C-PCM": 121.6}, {"member": "H₂PO₄⁻", "ωB97M-V": 36.9, "PBE0-D3(BJ)": 37.8, "r²SCAN-D4": 33.7, "LC-ωPBE-D3(BJ)": 34.7, "ωB97M-V in C-PCM": 43.6}, {"member": "water, helped by H₂PO₄⁻", "ωB97M-V": 47.0, "PBE0-D3(BJ)": 37.8, "r²SCAN-D4": 33.2, "LC-ωPBE-D3(BJ)": 39.5, "ωB97M-V in C-PCM": 52.9}, {"member": "H₂SO₄", "ωB97M-V": -1.5, "PBE0-D3(BJ)": -4.2, "r²SCAN-D4": -7.2, "LC-ωPBE-D3(BJ)": -10.7, "ωB97M-V in C-PCM": 7.5}, {"member": "water, helped by H₂SO₄", "ωB97M-V": 9.6, "PBE0-D3(BJ)": 14.9, "r²SCAN-D4": 12.4, "LC-ωPBE-D3(BJ)": 10.5, "ωB97M-V in C-PCM": 8.7}, {"member": "HCl", "ωB97M-V": 20.2, "PBE0-D3(BJ)": 27.6, "r²SCAN-D4": 30.7, "LC-ωPBE-D3(BJ)": 21.9, "ωB97M-V in C-PCM": 24.4}, {"member": "NH₃", "ωB97M-V": 73.1, "PBE0-D3(BJ)": 72.7, "r²SCAN-D4": 66.9, "LC-ωPBE-D3(BJ)": 68.4, "ωB97M-V in C-PCM": 78.5}, {"member": "water, helped by NH₃", "ωB97M-V": 68.4, "PBE0-D3(BJ)": 61.3, "r²SCAN-D4": 55.7, "LC-ωPBE-D3(BJ)": 62.9, "ωB97M-V in C-PCM": 81.4}, {"member": "water, helped by NH₄⁺", "ωB97M-V": 64.9, "PBE0-D3(BJ)": 62.4, "r²SCAN-D4": 57.0, "LC-ωPBE-D3(BJ)": 64.9, "ωB97M-V in C-PCM": 70.5}, {"member": "water, helped by ethylenediamine", "ωB97M-V": 63.8, "PBE0-D3(BJ)": 57.8, "r²SCAN-D4": 53.8, "LC-ωPBE-D3(BJ)": 60.0, "ωB97M-V in C-PCM": 70.3}, {"member": "OH⁻ with N(CH₃)₄⁺", "ωB97M-V": 49.2, "PBE0-D3(BJ)": 50.7, "r²SCAN-D4": 48.7, "LC-ωPBE-D3(BJ)": 50.9}, {"member": "NH₂OH, by its O", "ωB97M-V": 72.1, "PBE0-D3(BJ)": 67.4, "r²SCAN-D4": 60.6, "LC-ωPBE-D3(BJ)": 69.1, "ωB97M-V in C-PCM": 87.0}, {"member": "HO₂⁻, keeping its O–O bond", "ωB97M-V": 57.8, "PBE0-D3(BJ)": 54.2, "r²SCAN-D4": 48.0, "LC-ωPBE-D3(BJ)": 59.9, "ωB97M-V in C-PCM": 58.5}, {"member": "H₂O₂, keeping its O–O bond", "ωB97M-V": 54.1, "PBE0-D3(BJ)": 54.1, "LC-ωPBE-D3(BJ)": 55.4, "ωB97M-V in C-PCM": 60.1}, {"member": "water, helped by acetic acid", "ωB97M-V": 41.5, "ωB97M-V in C-PCM": 51.8}]}, {"quantity": "the free energy of the whole reaction with the neutral reagent, between separate molecules with no explicit water at 25 °C, in kJ/mol", "methods_and_checks": ["Each cluster is a free molecule, whose name gives the bond that breaks after a dash, or as atoms 1 and 2 of its SMILES, and one step's rate isn't a film's etch rate. The functionals' values are def2-TZVPD single points by PySCF 2.15.1, in SMD water unless another continuum is named, on B3LYP-D4's structures, which a learned potential proposed, and with B3LYP-D4's vibrations. Any CCSD(T) is Psi4 1.11's DLPNO, with MP2's correction to the basis limit and ωB97M-V's solvation. The separate reactants are the cluster alone, and the etchant with its waters, each at 1 mol/L but for water, which is pure.", "Against eight measured equilibria, ωB97M-V's net reactions are 28 kJ/mol (109%) too favourable for the four in which HF replaces a borate's OH, and 6 (47%) off on average for the rest.", {"for": ["HF"], "about": "Against the NBS tables (Wagman et al., J. Phys. Chem. Ref. Data 11, Suppl. 2, 1982), ωB97M-V in SMD hydrates a lone HF 14 kJ/mol (43%) too weakly, and a water 4 kJ/mol (16%) too strongly, which by itself makes the side with HF too high."}], "members": [{"member": "water", "ωB97M-V": -50.5, "PBE0-D3(BJ)": -47.7, "r²SCAN-D4": -52.7, "LC-ωPBE-D3(BJ)": -47.5, "CCSD(T)": -50.1, "ωB97M-V in C-PCM": -55.2}, {"member": "HF", "ωB97M-V": -90.6, "PBE0-D3(BJ)": -86.0, "r²SCAN-D4": -94.6, "LC-ωPBE-D3(BJ)": -86.3, "CCSD(T)": -90.5, "ωB97M-V in C-PCM": -92.6}, {"member": "H₃PO₄", "ωB97M-V": -46.8, "PBE0-D3(BJ)": -50.1, "r²SCAN-D4": -50.5, "LC-ωPBE-D3(BJ)": -50.6, "CCSD(T)": -49.1, "ωB97M-V in C-PCM": -48.3}, {"member": "H₂SO₄", "note": "The form of O=S(=O)(O)O[Si](N[SiH3])(N[SiH3])N[SiH3] that is used has NH₂(Si)(Si) and O(S) in place of the named form's NH(Si)(Si) and OH(S), since none was found that is clearly lower by ωB97M-V.", "ωB97M-V": -76.6, "PBE0-D3(BJ)": -77.1, "r²SCAN-D4": -78.1, "LC-ωPBE-D3(BJ)": -81.8, "CCSD(T)": -78.2, "ωB97M-V in C-PCM": -69.5}, {"member": "HCl", "ωB97M-V": -48.2, "PBE0-D3(BJ)": -51.4, "r²SCAN-D4": -50.2, "LC-ωPBE-D3(BJ)": -48.0, "CCSD(T)": -49.0, "ωB97M-V in C-PCM": -47.2}, {"member": "NH₂OH, by its O", "ωB97M-V": -39.7, "PBE0-D3(BJ)": -35.3, "r²SCAN-D4": -42.2, "LC-ωPBE-D3(BJ)": -35.3, "CCSD(T)": -40.2, "ωB97M-V in C-PCM": -41.5}, {"member": "H₂O₂, keeping its O–O bond", "ωB97M-V": -33.4, "PBE0-D3(BJ)": -29.2, "r²SCAN-D4": -38.0, "LC-ωPBE-D3(BJ)": -28.0, "CCSD(T)": -34.2, "ωB97M-V in C-PCM": -38.5}], "agreement": {"margin": 4.0, "all methods": {"on_each_member's_sign": {"agree": 7, "disagree": 0}, "on_each_pair's_order": {"agree": 17, "disagree": 0, "too_close_to_tell": 4}}, "PBE0-D3(BJ) against ωB97M-V": {"on_each_member's_sign": {"agree": 7, "disagree": 0}, "on_each_pair's_order": {"agree": 18, "disagree": 0, "too_close_to_tell": 3}, "mean_difference": 1.29, "mean_absolute_difference_as_percent_of_the_mean_size": 6.0, "mean_absolute_difference_in_changes_between_members_as_percent_of_their_mean_size": 17.5}, "r²SCAN-D4 against ωB97M-V": {"on_each_member's_sign": {"agree": 7, "disagree": 0}, "on_each_pair's_order": {"agree": 18, "disagree": 0, "too_close_to_tell": 3}, "mean_difference": -2.93, "mean_absolute_difference_as_percent_of_the_mean_size": 5.3, "mean_absolute_difference_in_changes_between_members_as_percent_of_their_mean_size": 5.9}, "LC-ωPBE-D3(BJ) against ωB97M-V": {"on_each_member's_sign": {"agree": 7, "disagree": 0}, "on_each_pair's_order": {"agree": 18, "disagree": 0, "too_close_to_tell": 3}, "mean_difference": 1.19, "mean_absolute_difference_as_percent_of_the_mean_size": 6.8, "mean_absolute_difference_in_changes_between_members_as_percent_of_their_mean_size": 21.0}, "CCSD(T) against ωB97M-V": {"on_each_member's_sign": {"agree": 7, "disagree": 0}, "on_each_pair's_order": {"agree": 18, "disagree": 0, "too_close_to_tell": 3}, "mean_difference": -0.786, "mean_absolute_difference_as_percent_of_the_mean_size": 1.7, "mean_absolute_difference_in_changes_between_members_as_percent_of_their_mean_size": 4.7}, "ωB97M-V in C-PCM against ωB97M-V": {"on_each_member's_sign": {"agree": 7, "disagree": 0}, "on_each_pair's_order": {"agree": 17, "disagree": 0, "too_close_to_tell": 4}, "mean_difference": -1.0, "mean_absolute_difference_as_percent_of_the_mean_size": 6.0, "mean_absolute_difference_in_changes_between_members_as_percent_of_their_mean_size": 19.5}}}]}